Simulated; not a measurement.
{"material": "amorphous SiO₂/largely crystalline HfO₂ with an oxide layer of 50% Ca and 50% Zr", "family": "dipole layers between amorphous silica and largely crystalline hafnia", "design": {"dopant": "Zr", "codopant": "Ca", "share": 50}, "added_cations_1e14_per_cm2": {"Ca": 3.63, "Zr": 3.63}, "method": "Learned potentials made this structure. NEP89 quenched the two films, and PET-MAD relaxed them, and then, with every mass set to 25 u, melted the middle of the stack at 5000 K, held it at 3200 K for 4.5 ps, cooled it to 1400 K in 9 ps and then to 100 K, and relaxed it. r²SCAN at 500 eV (PAW, Γ point, dipole correction) then relaxed it for up to 12 steps, towards 0.12 eV/Å. Atoms tagged 0 stayed where the potentials put them, and those tagged 2 moved as one body. The undoped stacks' and crystalline oxides' values were calculated beforehand in the DFT code, with the same PAW files. A threshold shift is the vacuum step of a blank, which is the same stack with a layer of HfO₂, less this stack's.", "check_against_measurements": "This method missed its check: for six elements, differences between mean shifts were 0.32 V off, where 0.25 was allowed and predicting no change gives 0.44. That supports a large change's direction, and not its size. The other quantities are unchecked. No measured shift was compared for Ca. No measured shift was compared for Zr.", "limits": "There is no silicon channel, gate metal or fixed charge, and the layer was put at the interface by hand. The potentials have no explicit long-range electrostatics. PET-MAD's energies favour large dipoles more than r²SCAN's do, so it probably exaggerates differences between layers. The slab's free faces can set its gap. The melt's height is fixed by an assumed volume for each oxide, which the added thickness mostly repeats.", "note": "This is one small glass. Its step scatters from glass to glass by 0.6 to 1.2 V, depending on the layer, so only the mean of many is a prediction. A state's shares are as the DFT code divides it among the atoms, and another division would give other shares.", "zero_of_the_shifts": "The blank only adds HfO₂ to HfO₂, which should shift nothing, yet its vacuum step lies 0.26 ± 0.05 V from that of the stack with no layer, for an unknown cause. So the zero of these shifts is unsure by about that much, and those from the blank were mostly more negative than the measured ones.", "threshold_shift_of_all_cells_V": {"mean": -0.482, "standard_error": 0.075, "cells": 127, "mean_from_the_stack_with_no_layer": -0.213}, "r2SCAN": {"vacuum_step_hafnia_less_silica_eV": -1.206, "slab_gap_eV": 3.693, "highest_filled_state_shares": {"O": 0.95, "Si": 0.04, "Hf": 0.0, "Zr": 0.0, "Ca": 0.01}, "lowest_empty_state_shares": {"O": 0.39, "Si": 0.01, "Hf": 0.3, "Zr": 0.27, "Ca": 0.02}, "threshold_shift_V": -0.484, "largest_force_left_eV_per_angstrom": 0.084, "dopants": {"Ca": {"effective_coordination_number": 4.39, "oxygen_bond_angstrom": 2.339, "share_of_its_oxygens_on_Si": 0.58, "share_of_its_oxygens_on_Hf": 0.42}, "Zr": {"effective_coordination_number": 5.61, "oxygen_bond_angstrom": 2.085, "share_of_its_oxygens_on_Si": 0.5, "share_of_its_oxygens_on_Hf": 0.45}}, "Si_O_Si_bridges": 39, "oxygens_on_one_Si": 18, "O_O_bonds": 0}, "structure_from_the_learned_potentials": {"cell_angstrom": [10.5, 10.5, 29.0], "elements": "O O O O O O O O O Si O O Si Si O Si Si Si O O O O O O O Si O O O O O Si O O O O O O O O O O Si Si Si O Si O O O Si O O O Si Si O O Si Si Si O Si O Si Si O O Si O Si Si O Hf O O O O O O O Hf Hf O O O Hf Hf O Hf O O O Hf Hf O Hf O O O Hf O O O O O O Hf O O O O Hf O O Hf O Hf Hf O O O O Hf O Hf O O O O O Hf O Hf Hf O Hf Hf O Hf O Hf O O O O O Zr O O O O Ca Ca Ca Zr O O Ca O Zr O Zr O", "tags": "10010001001010111010110111011000110111100011001000000010111011111011000022212112122111212112221111111212121121222111112212211211122222122122212211111111111111111111", "positions_angstrom": [[1.871, 1.979, 10.586], [7.977, 2.748, 6.981], [0.426, 9.484, 7.563], [3.661, 8.067, 13.738], [2.584, 2.646, 5.853], [4.185, 0.449, 6.315], [9.515, 9.741, 5.377], [1.618, 5.502, 10.001], [2.039, 4.202, 7.88], [7.746, 1.691, 8.177], [0.604, 9.841, 12.362], [6.371, 1.012, 7.72], [2.44, 0.87, 9.586], [0.568, 9.525, 5.937], [6.756, 7.67, 17.924], [5.27, 4.971, 9.842], [1.237, 6.144, 11.422], [9.56, 9.828, 8.351], [6.492, 10.372, 10.368], [1.297, 8.131, 5.44], [8.295, 3.954, 11.788], [4.064, 0.681, 9.839], [8.597, 4.931, 5.74], [7.973, 6.439, 12.666], [7.546, 2.189, 9.686], [0.375, 2.244, 14.62], [0.085, 3.268, 6.352], [7.512, 3.852, 14.845], [1.489, 9.004, 14.928], [8.351, 9.051, 7.596], [9.152, 0.88, 8.181], [5.559, 10.349, 6.973], [6.039, 8.011, 12.828], [8.633, 6.122, 10.21], [2.138, 6.81, 7.615], [1.32, 0.979, 14.246], [9.8, 9.453, 9.924], [4.7, 3.724, 10.586], [4.624, 3.93, 18.403], [9.245, 4.48, 8.323], [2.243, 1.184, 8.006], [7.773, 6.522, 7.691], [8.804, 5.464, 11.684], [4.647, 8.841, 12.689], [9.147, 3.828, 6.815], [1.614, 5.299, 5.557], [6.331, 6.473, 12.405], [8.038, 7.598, 5.354], [1.598, 0.23, 5.604], [6.657, 4.666, 8.95], [1.607, 3.85, 6.361], [4.051, 5.562, 8.873], [10.165, 6.702, 6.72], [6.602, 9.758, 5.833], [7.175, 1.227, 10.964], [1.216, 6.734, 6.28], [1.817, 9.917, 9.989], [2.275, 5.783, 12.58], [5.039, 9.854, 9.814], [2.69, 1.112, 6.436], [7.871, 4.307, 16.385], [0.933, 7.68, 11.11], [0.644, 9.237, 10.863], [4.416, 8.92, 11.036], [0.622, 10.002, 13.994], [8.066, 5.465, 8.871], [5.814, 6.157, 10.906], [8.602, 1.121, 11.73], [8.619, 6.443, 6.318], [5.19, 9.317, 8.204], [2.451, 5.576, 8.628], [8.099, 9.102, 5.984], [5.483, 4.031, 21.829], [4.013, 7.531, 23.216], [2.718, 2.284, 23.591], [6.817, 5.952, 19.879], [5.16, 9.281, 23.642], [9.27, 9.274, 19.825], [1.517, 0.246, 17.963], [8.012, 4.032, 21.639], [6.724, 9.312, 19.905], [6.6, 5.781, 22.12], [1.349, 2.284, 22.116], [1.966, 2.332, 19.827], [1.563, 5.861, 19.982], [9.311, 8.88, 16.844], [1.35, 9.283, 22.114], [2.967, 7.917, 15.614], [10.411, 2.281, 23.643], [2.788, 0.41, 19.481], [6.498, 5.285, 16.574], [2.718, 9.286, 23.589], [2.716, 5.787, 23.59], [4.013, 0.531, 23.219], [2.773, 4.259, 19.514], [1.47, 4.368, 17.926], [5.506, 5.916, 18.367], [6.765, 2.042, 19.892], [1.583, 7.748, 17.765], [4.418, 0.924, 18.463], [8.071, 7.585, 19.544], [2.763, 7.533, 21.632], [9.424, 0.673, 18.147], [5.158, 5.78, 23.642], [4.033, 9.186, 19.523], [7.967, 5.784, 23.595], [6.832, 0.382, 17.719], [5.837, 2.318, 18.054], [0.233, 4.033, 21.83], [4.046, 5.91, 19.775], [0.234, 7.533, 21.829], [10.411, 9.283, 23.642], [9.264, 7.532, 23.222], [9.839, 1.869, 15.816], [6.791, 9.412, 15.675], [5.276, 4.275, 14.96], [3.889, 5.665, 15.488], [5.355, 9.288, 18.001], [4.012, 4.03, 23.22], [8.013, 0.532, 21.637], [1.532, 9.199, 20.01], [7.969, 2.284, 23.596], [8.014, 7.531, 21.637], [0.455, 5.98, 17.351], [1.415, 6.357, 15.59], [6.6, 2.283, 22.122], [4.21, 7.398, 17.705], [10.056, 2.688, 13.302], [6.305, 1.962, 12.128], [2.763, 0.533, 21.633], [5.485, 0.533, 21.829], [9.266, 0.531, 23.22], [0.234, 0.532, 21.825], [1.348, 5.784, 22.116], [2.823, 7.532, 19.465], [5.16, 2.282, 23.646], [6.601, 9.282, 22.119], [7.962, 0.414, 19.53], [5.487, 7.532, 21.828], [9.263, 4.032, 23.223], [7.969, 9.285, 23.594], [0.125, 9.272, 18.333], [2.76, 4.033, 21.635], [10.41, 5.783, 23.644], [9.695, 6.939, 18.628], [1.236, 3.47, 15.201], [4.771, 10.371, 13.291], [8.581, 0.171, 16.114], [9.185, 5.262, 16.476], [7.69, 3.161, 17.484], [4.214, 9.564, 16.268], [5.292, 2.297, 15.992], [7.828, 7.463, 15.822], [3.972, 2.284, 11.879], [10.245, 2.626, 10.984], [7.999, 2.478, 13.28], [5.768, 5.408, 13.458], [3.773, 3.506, 13.908], [0.502, 2.269, 17.741], [10.396, 5.378, 11.96], [5.502, 0.346, 15.107], [9.591, 10.015, 14.484], [2.35, 4.913, 14.366], [7.336, 1.155, 14.676]]}, "structure_after_r2SCAN": {"cell_angstrom": [10.5, 10.5, 29.0], "elements": "O O O O O O O O O Si O O Si Si O Si Si Si O O O O O O O Si O O O O O Si O O O O O O O O O O Si Si Si O Si O O O Si O O O Si Si O O Si Si Si O Si O Si Si O O Si O Si Si O Hf O O O O O O O Hf Hf O O O Hf Hf O Hf O O O Hf Hf O Hf O O O Hf O O O O O O Hf O O O O Hf O O Hf O Hf Hf O O O O Hf O Hf O O O O O Hf O Hf Hf O Hf Hf O Hf O Hf O O O O O Zr O O O O Ca Ca Ca Zr O O Ca O Zr O Zr O", "tags": "10010001001010111010110111011000110111100011001000000010111011111011000022212112122111212112221111111212121121222111112212211211122222122122212211111111111111111111", "positions_angstrom": [[1.88, 1.979, 10.552], [7.977, 2.748, 6.981], [0.426, 9.484, 7.563], [3.637, 8.131, 13.614], [2.584, 2.646, 5.853], [4.185, 0.449, 6.315], [9.515, 9.741, 5.377], [1.57, 5.445, 9.98], [2.039, 4.202, 7.88], [7.746, 1.691, 8.177], [0.684, 9.856, 12.232], [6.371, 1.012, 7.72], [2.468, 0.88, 9.566], [0.568, 9.525, 5.937], [6.551, 7.807, 17.57], [5.286, 5.019, 9.832], [1.268, 6.184, 11.382], [9.56, 9.828, 8.351], [6.489, 10.411, 10.369], [1.297, 8.131, 5.44], [8.348, 4.042, 11.743], [4.096, 0.725, 9.803], [8.597, 4.931, 5.74], [7.951, 6.555, 12.611], [7.556, 2.226, 9.665], [0.419, 2.313, 14.305], [0.085, 3.268, 6.352], [7.486, 3.968, 14.604], [1.373, 9.041, 14.8], [8.351, 9.051, 7.596], [9.152, 0.88, 8.181], [5.559, 10.349, 6.973], [6.043, 8.182, 12.689], [8.673, 6.159, 10.175], [2.138, 6.81, 7.615], [1.32, 0.992, 14.117], [9.814, 9.444, 9.906], [4.745, 3.804, 10.636], [4.476, 4.046, 18.113], [9.245, 4.48, 8.323], [2.243, 1.184, 8.006], [7.773, 6.522, 7.691], [8.828, 5.561, 11.676], [4.591, 8.916, 12.556], [9.147, 3.828, 6.815], [1.614, 5.299, 5.557], [6.322, 6.635, 12.288], [8.038, 7.598, 5.354], [1.598, 0.23, 5.604], [6.657, 4.666, 8.95], [1.607, 3.85, 6.361], [4.051, 5.562, 8.873], [10.165, 6.702, 6.72], [6.602, 9.758, 5.833], [7.195, 1.266, 10.955], [1.216, 6.734, 6.28], [1.861, 9.919, 9.886], [2.351, 5.832, 12.496], [5.05, 9.883, 9.781], [2.69, 1.112, 6.436], [7.843, 4.367, 16.16], [1.062, 7.701, 10.959], [0.703, 9.235, 10.76], [4.369, 8.909, 10.913], [0.584, 10.045, 13.832], [8.066, 5.465, 8.871], [5.845, 6.277, 10.793], [8.663, 1.159, 11.638], [8.619, 6.443, 6.318], [5.19, 9.317, 8.204], [2.451, 5.576, 8.628], [8.099, 9.102, 5.984], [5.272, 4.185, 21.459], [3.803, 7.685, 22.846], [2.507, 2.438, 23.221], [6.597, 6.106, 19.522], [4.949, 9.435, 23.272], [9.074, 9.42, 19.445], [1.358, 0.405, 17.586], [7.802, 4.186, 21.269], [6.536, 9.481, 19.554], [6.389, 5.935, 21.75], [1.138, 2.438, 21.746], [1.763, 2.469, 19.489], [1.36, 6.008, 19.554], [9.163, 8.908, 16.525], [1.14, 9.437, 21.744], [2.88, 8.011, 15.468], [10.2, 2.435, 23.273], [2.598, 0.58, 19.126], [6.488, 5.345, 16.37], [2.508, 9.44, 23.219], [2.506, 5.941, 23.22], [3.802, 0.685, 22.849], [2.632, 4.374, 19.163], [1.364, 4.435, 17.601], [5.313, 6.056, 17.999], [6.61, 2.178, 19.564], [1.408, 7.918, 17.473], [4.272, 1.083, 18.188], [7.878, 7.717, 19.176], [2.553, 7.687, 21.262], [9.276, 0.789, 17.732], [4.947, 5.934, 23.272], [3.836, 9.343, 19.228], [7.757, 5.938, 23.226], [6.662, 0.494, 17.383], [5.696, 2.46, 17.752], [0.022, 4.188, 21.46], [3.858, 6.06, 19.418], [0.024, 7.687, 21.459], [10.201, 9.437, 23.272], [9.053, 7.686, 22.852], [9.62, 2.037, 15.265], [6.713, 9.503, 15.315], [5.276, 4.322, 14.714], [3.894, 5.606, 15.426], [5.19, 9.448, 17.751], [3.801, 4.184, 22.85], [7.803, 0.687, 21.267], [1.33, 9.374, 19.655], [7.759, 2.438, 23.227], [7.804, 7.686, 21.268], [0.354, 6.09, 17.184], [1.419, 6.405, 15.438], [6.39, 2.437, 21.752], [4.005, 7.572, 17.382], [10.287, 2.811, 12.922], [6.386, 2.044, 12.115], [2.552, 0.687, 21.263], [5.274, 0.687, 21.46], [9.055, 0.685, 22.85], [0.024, 0.687, 21.456], [1.138, 5.938, 21.746], [2.644, 7.687, 19.145], [4.949, 2.436, 23.276], [6.39, 9.436, 21.749], [7.807, 0.559, 19.16], [5.276, 7.686, 21.459], [9.052, 4.186, 22.853], [7.758, 9.439, 23.225], [-0.032, 9.433, 17.984], [2.55, 4.187, 21.265], [10.2, 5.937, 23.274], [9.497, 6.998, 18.378], [1.249, 3.442, 15.074], [4.633, 10.484, 13.054], [8.438, 0.216, 15.785], [9.189, 5.264, 16.252], [7.64, 3.18, 17.209], [4.116, 9.742, 16.006], [5.206, 2.4, 15.732], [7.673, 7.531, 15.426], [3.988, 2.278, 11.806], [10.217, 2.654, 10.66], [8.196, 2.519, 13.212], [5.687, 5.657, 13.364], [3.759, 3.572, 13.702], [0.333, 2.432, 17.289], [10.395, 5.616, 12.047], [5.403, 0.464, 14.852], [9.526, 10.101, 14.199], [2.344, 4.94, 14.273], [7.231, 1.27, 14.481]]}, "run_times": ["melt and quench of 2 cells with the learned potential PET-MAD, 64 runs (164 atoms): 1,963 to 5,732 s each on 4 vCPUs (AMD EPYC, Intel Xeon).", "r²SCAN relaxation, 127 runs (164 atoms): 104 to 916 s each on 16 vCPUs (AMD EPYC, Intel Xeon).", "HSE06 single point, 4 runs (164 atoms): 477 to 692 s each on 16 vCPUs (AMD EPYC, Intel Xeon)."]}